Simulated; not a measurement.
{"formula": "ZnPdTeO6", "space_group": "P-31c", "property": "lattice thermal conductivity", "of": {"temperature_K": 600}, "method": {"name": "the phonons' Boltzmann equation with three-phonon, four-phonon and isotope scattering, and wave-like tunnelling between branches, on forces from r²SCAN", "program": "The DFT code, phono3py 4.13 and FourPhonon 1.3, with our own scripts for the force constants", "known_error": "In our test of r²SCAN near 300 K on 44 crystals that are bonded in three dimensions, it lay typically 13% above single crystals' measured values and 50% above polycrystals', and one in ten was off by a factor of 2."}, "notes": ["The crystal is taken as perfectly ordered, and any mixing of its elements on one kind of site, as in a solid solution, would usually lower the conductivity, and greatly if their masses differ widely.", "The conductivity is a mean over directions, for the perfect lattice as it is at 0 K, whether or not that survives to this temperature.", "The force constants were fitted to the forces in 78 randomly displaced supercells, with Born charges found by perturbation theory with r²SCAN.", "The strongest bonds set the cubic forces' share, which says little of a loosely held atom.", "The carriers' medians are weighted by the heat that each mode carries, and that of the free path needn't be the product of the other two. These medians follow whichever modes still carry the heat, so more scattering can raise them.", "Branches are counted from the lowest at each wavevector.", "The phonons' mesh has 405 wavevectors, and a listed mode's share of the heat is that of all its equivalent wavevectors together. The modes nearest Γ also stand for the longer waves that the mesh misses, so their shares, and those of the lowest frequencies, depend on the mesh. The four-phonon rates are sampled at random, so the lifetime and share of a mode that is scattered mostly that way can be far off.", "Tunnelling between branches is in the conductivity, and is left out of the shares of the heat and of the medians.", "Wavevectors q are in the reciprocal axes of the conventional cell.", "The values leave out spin–orbit coupling.", "The remaining notes are on the crystal's structure and ground state.", "The gap of an oxide of Zn, Cd, In or tetravalent Sn in r²SCAN is often half the real one."], "structure": {"cell": {"a": 5.09, "c": 8.953}, "sites": [["Zn", "2b", 0, 0, 0], ["Pd", "2c", "1/3", "2/3", 0.25], ["Te", "2d", "2/3", "1/3", 0.25], ["O", "12i", 0.0083, 0.3547, 0.6316]], "relaxed_in": "r²SCAN", "starting_structure": "a calculated one from the Alexandria database"}, "values": {"conductivity_W_per_m_K": 4.4, "conductivity_by_axis_W_per_m_K": {"a": 5.2, "b": 5.2, "c": 2.8}, "isotopically_pure_conductivity_W_per_m_K": 4.4, "conductivity_in_100_nm_grains_W_per_m_K": 3.5, "conductivity_by_axis_within_one_100_nm_grain_W_per_m_K": {"a": 4.0, "b": 4.0, "c": 2.3}, "frequency_below_which_heat_is_carried_in_100_nm_grains_cm-1": {"50%": 87, "90%": 264}, "percent_of_heat_by_the_lowest_three_branches_in_100_nm_grains": 53, "lattice_thermal_diffusivity_mm2_per_s": 1.3, "isochoric_heat_capacity_MJ_per_m3_K": 3.39, "heat_carriers": {"median_free_path_nm": 15, "median_speed_km_per_s": 3.2, "median_lifetime_ps": 4.7, "percent_of_heat_capacity_that_carries_half_the_heat": 0.95}, "frequency_below_which_heat_is_carried_cm-1": {"50%": 75, "90%": 239}, "percent_of_heat_by_frequency_cm-1": {"0 to 50": 18, "50 to 100": 49, "100 to 150": 13, "150 to 200": 7, "200 to 250": 4, "250 to 300": 2, "300 to 350": 2, "over 350": 4}, "percent_of_heat_by_branch": {"1": 12, "2": 28, "3": 22, "4": 7, "5": 9, "6": 2, "7 to 54": 21}, "modes_that_carry_the_most_heat": [{"branch": 3, "at": "q = (1/9, 0, 0)", "equivalent_wavevectors": 6, "frequency_cm-1": 58, "speed_km_per_s": 6.7, "lifetime_ps": 14, "percent_of_heat": 8.8}, {"branch": 2, "at": "q = (1/9, 0, 0)", "equivalent_wavevectors": 6, "frequency_cm-1": 32, "speed_km_per_s": 3.7, "lifetime_ps": 43, "percent_of_heat": 8.5}, {"branch": 3, "at": "q = (1/9, 0, 1/5)", "equivalent_wavevectors": 12, "frequency_cm-1": 66, "speed_km_per_s": 6.1, "lifetime_ps": 6.2, "percent_of_heat": 5.5}, {"branch": 1, "at": "q = (1/9, 0, 1/5)", "equivalent_wavevectors": 12, "frequency_cm-1": 35, "speed_km_per_s": 3.3, "lifetime_ps": 10, "percent_of_heat": 2.6}, {"branch": 3, "at": "q = (0, 0, 1/5)", "equivalent_wavevectors": 2, "frequency_cm-1": 37, "speed_km_per_s": 4.9, "lifetime_ps": 22, "percent_of_heat": 2.4}, {"branch": 2, "at": "q = (1/9, 0, 2/5)", "equivalent_wavevectors": 12, "frequency_cm-1": 55, "speed_km_per_s": 3.0, "lifetime_ps": 14, "percent_of_heat": 2.4}, {"branch": 2, "at": "q = (1/9, 0, 1/5)", "equivalent_wavevectors": 12, "frequency_cm-1": 36, "speed_km_per_s": 3.7, "lifetime_ps": 6.5, "percent_of_heat": 2.1}, {"branch": 2, "at": "q = (2/9, −1/9, 1/5)", "equivalent_wavevectors": 6, "frequency_cm-1": 61, "speed_km_per_s": 3.4, "lifetime_ps": 17, "percent_of_heat": 2.0}], "heat_capacity_weighted_anharmonic_linewidth_percent_of_frequency": 3.0, "cubic_forces_at_classical_thermal_displacements_percent_of_harmonic": 18, "four_phonon_percent_of_heat_carrying_phonons_scattering": 16, "tunnelling_percent_of_conductivity": 11}, "ground_state": {"method": "r²SCAN", "program": "dft", "energy_above_hull_meV_per_atom": 0, "magnetic_order": "none"}, "notes_on_the_results": {"notes": ["The conductivity would be 20% higher without four-phonon scattering, and 1% higher in the relaxation-time approximation.", "Our own correction for the longest sound waves, which phono3py's mesh samples poorly, gives 12% of the conductivity.", "The grains' walls are taken to scatter every phonon. The conductivity in grains includes 0.47 W/(m K) of tunnelling, which was calculated again with the walls' scattering added to the modes' widths. The values by axis within one grain include tunnelling.", "Tunnelling isn't calculated again for the mean values without four-phonon scattering and with one isotope of each element, but is held at 0.46 W/(m K).", "By the fitted force constants, the lowest optical mode at Γ is 74 cm⁻¹, moving the atoms mostly perpendicular to c, with 39% of its kinetic energy on Te, 34% on Pd and 27% on O; and the lowest mode of the waves that double the cell, at A, is 48 cm⁻¹, moving the atoms mostly perpendicular to c, with 34% of its kinetic energy on Te, 29% on Pd, 25% on O and 13% on Zn. A mode can be low because its atoms are heavy, so these shares needn't show which atom is held most loosely.", "A separate calculation of its harmonic spectrum, by frozen waves, found no imaginary mode at its own wavevectors."]}, "run_times": {"this_property": ["Drawing of randomly displaced supercells: 2 s on 4 vCPUs (AMD EPYC).", "r²SCAN single point, 72 runs: from 10 s (72 atoms, 2×2×2 k-mesh) to 42 s (90 atoms, 18 k-points) on 16 vCPUs (AMD EPYC), summing to 21 min.", "r²SCAN single point, 10 runs (54 atoms, 2×2×2 k-mesh): 18 to 24 s each on 4 vCPUs (AMD EPYC), summing to 3.6 min.", "r²SCAN DFPT permittivity and Born charges with their ground state (18 atoms, 75 k-points, further k-points of its own for the field's response): 20 s on 16 vCPUs (AMD EPYC).", "phono3py and FourPhonon, phonon Boltzmann transport with three-phonon scattering and randomly sampled four-phonon processes, after a fit of force constants to given forces (18 atoms, 405 three-phonon q-points): 3.4 min on 16 vCPUs (AMD EPYC).", "Together these used 6.7 vCPU-hours."]}}